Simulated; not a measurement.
{"formula": "Ba7In2Se6F8", "space_group": "C2/m", "property": "dielectric response", "method": {"name": "r²SCAN perturbation theory, at 0 K", "program": "dft", "known_error": "In our tests against measurements, in r²SCAN, electronic permittivities of main-group and closed-shell compounds were typically 4% too high (65 crystals), and static ones under 20 were 4% off (85, mostly measured at room temperature)."}, "notes": ["The indices and the reflectance, at normal incidence, hold well below the gap and above the vibrations, and the polarisability is by Clausius and Mossotti's relation. A single permittivity is a mean over directions, and the single index and the reflectance follow from the mean electronic permittivity. The principal indices are listed lowest first, and the birefringence is their spread.", "Tensors have x along a and y in the plane of a and b, and a Born tensor is that of the atom at its site's listed position, with a row for each direction of the field. An element's sites are numbered in the structure's order.", "The listed frequencies are harmonic, at Γ and transverse, with each degenerate set given once. Stability away from Γ wasn't calculated.", "The remaining notes are on the crystal's structure and ground state.", "The gap in r²SCAN is typically 20 to 30% too narrow, by our tests."], "caution": "Some of these results are doubtful; see the notes after them.", "values": {"static_permittivity": 14.1, "electronic_permittivity": 4.37, "ionic_permittivity": 9.71, "refractive_index": 2.09, "principal_refractive_indices": [2.031, 2.081, 2.159], "birefringence": 0.128, "reflectance_below_the_gap": 0.125, "electronic_polarisability_Å3_per_formula_unit": 70.5, "static_permittivity_tensor": [[13.2, 0, -2.1], [0, 12.8, 0], [-2.1, 0, 16.3]], "electronic_permittivity_tensor": [[4.29, 0, 0.08], [0, 4.66, 0], [0.08, 0, 4.17]], "born_charges_e": [{"site": "Ba1", "mean": 3.04, "tensor": [[3.27, 0, -0.33], [0, 2.7, 0], [-0.06, 0, 3.17]]}, {"site": "Ba2", "mean": 2.73, "tensor": [[2.66, 0, -0.1], [0, 2.9, 0], [0.06, 0, 2.63]]}, {"site": "Ba3", "mean": 2.75, "tensor": [[2.46, 0, -0.05], [0, 2.85, 0], [-0.01, 0, 2.94]]}, {"site": "Ba4", "mean": 2.77, "tensor": [[3.0, 0, 0.3], [0, 2.8, 0], [0.31, 0, 2.49]]}, {"site": "In", "mean": 2.58, "tensor": [[2.49, 0, -0.21], [0, 3.19, 0], [0.24, 0, 2.06]]}, {"site": "Se1", "mean": -2.05, "tensor": [[-2.74, 0, -0.14], [0, -1.94, 0], [-0.29, 0, -1.47]]}, {"site": "Se2", "mean": -1.92, "tensor": [[-1.81, 0, -0.33], [0, -1.68, 0], [-0.37, 0, -2.27]]}, {"site": "Se3", "mean": -2.2, "tensor": [[-1.53, 0, 0.29], [0, -3.34, 0], [0.1, 0, -1.72]]}, {"site": "F1", "mean": -1.56, "tensor": [[-1.69, 0, 0.17], [0, -1.64, 0], [0.05, 0, -1.36]]}, {"site": "F2", "mean": -1.57, "tensor": [[-1.37, 0, 0.11], [0, -1.58, 0], [0.06, 0, -1.75]]}, {"site": "F3", "mean": -1.52, "tensor": [[-1.44, 0, 0.1], [0, -1.63, 0], [-0.07, 0, -1.48]]}, {"site": "F4", "mean": -1.53, "tensor": [[-1.65, 0, 0.03], [0, -1.29, 0], [-0.05, 0, -1.64]]}], "infrared_active_frequencies_cm-1": [38, 51, 56, 56, 62, 66, 68, 77, 78, 79, 85, 89, 92, 96, 104, 121, 130, 154, 158, 163, 168, 179, 190, 196, 202, 220, 228, 232, 251, 265, 275, 282, 307], "permittivity_that_each_adds": [0.73, 0.19, 0.11, 0.3, 0.85, 0.07, 1.69, 0.14, 0.19, 0.21, 0.76, 0.24, 0.0, 0.64, 0.01, 0.02, 0.31, 0.28, 0.51, 0.11, 0.07, 0.0, 0.37, 0.31, 0.55, 0.24, 0.44, 0.02, 0.23, 0.05, 0.01, 0.0, 0.03], "other_optical_frequencies_cm-1": [41, 46, 48, 53, 55, 65, 67, 67, 71, 80, 84, 87, 94, 95, 100, 109, 119, 143, 163, 170, 170, 186, 202, 210, 227, 228, 238, 240, 264, 272, 285, 306, 311], "highest_polar_longitudinal_frequency_cm-1": 315}, "structure": {"cell": {"a": 24.162, "b": 4.412, "c": 10.941, "beta": 106.85}, "sites": [["Ba", "2a", 0, 0, 0], ["Ba", "4i", 0.1721, 0, 0.24], ["Ba", "4i", 0.3654, 0, 0.0988], ["Ba", "4i", 0.4578, 0, 0.6457], ["In", "4i", 0.1716, 0, 0.624], ["Se", "4i", 0.0674, 0, 0.6336], ["Se", "4i", 0.2383, 0, 0.8496], ["Se", "4i", 0.3113, 0, 0.4994], ["F", "4i", 0.064, 0, 0.2604], ["F", "4i", 0.113, 0, 0.9968], ["F", "4i", 0.3835, 0, 0.836], ["F", "4i", 0.4766, 0, 0.1203]], "relaxed_in": "r²SCAN", "starting_structure": "a measured one from the Crystallography Open Database"}, "ground_state": {"method": "r²SCAN", "program": "dft", "energy_above_hull_meV_per_atom": 0, "magnetic_order": "none"}, "notes_on_the_results": {"notes": ["The k-mesh may be coarse for the vibrations. It wasn't refined further, since a small error in their forces would change the static permittivity by under 4%.", "Of the 9.71 that the ions add to the mean permittivity, 1.69 comes from the vibration at 68 cm⁻¹ (kinetic energy 58% Se and 34% Ba) and 0.85 from that at 62 cm⁻¹ (51% Ba, 27% Se and 21% F). The lowest vibration that adds 0.1 or more is at 38 cm⁻¹ (73% Ba, 13% Se and 10% F), and adds 0.73. The polar vibrations' mean frequency, weighted by what each adds and taken over inverse squares, is 75 cm⁻¹.", "The lowest optical vibration's kinetic energy is 73% Ba, 13% Se and 10% F, and the highest one's 90% F.", "The structure's symmetry forbids piezoelectricity."]}, "run_times": {"this_property": ["r²SCAN DFPT Γ-point phonons, permittivity and Born charges with their ground state (23 atoms, 36 k-points, further k-points of its own for the field's response): 4.9 min on 16 vCPUs (AMD EPYC)."]}}